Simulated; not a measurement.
{"formula": "Nb2Pd9Bi", "space_group": "P4/mmm", "property": "orbital make-up of the electronic states", "method": {"name": "r²SCAN, with Löwdin's projections of the states", "program": "our DFT code", "known_error": "In our tests on 61 crystals, our DFT code and VASP agreed within 0.05 eV on a centre and 1 point on a share nine times in ten, but another choice of orbitals often changes a share by 10 to 60% of itself, and typically moves a centre by 0.1 eV, or by 0.3 for an early metal's d and 0.7 for a metal's p."}, "notes": ["Our DFT code projects the states on free atoms' orbitals, made orthogonal by Löwdin's method, and our own script averages over energy, so counts and shares are approximate.", "A shell's centre is the mean energy of the middle 80% of its filled states, over all its element's atoms, and its marks are the means around their 10% and 90% points. Its count includes its share of the bonds, so a formally empty shell has one too.", "Energies are from the Fermi level, and states are counted down to −12 eV, or −17 for Nb 4d, Bi 6s and Bi 6p. A shell may have gaps between its marks, so its centre is a mean and needn't be a level. Weight in a distant band can pull a mark far out, and the centre too.", "Densities of states are of both spins, and are converged to about 5%, except beside narrow peaks and in dips. Those at the Fermi level are averaged over about 0.1 eV, so beside a steep edge they take in its tail.", "The rest of the states lies in shells that aren't named, such as most elements' outer s, or in no orbital, as between the atoms. Most metals' empty p shells aren't projected on, so their neighbours' counts and shares take in part of that weight.", "These states are calculated without spin–orbit coupling, which would split Bi 6p."], "values": {"filled_shells": {"Nb 4d": {"electrons_per_atom": 3.9, "centre_eV": -3.58, "lower_mark_eV": -5.8, "upper_mark_eV": -0.6}, "Pd 4d": {"electrons_per_atom": 9.2, "centre_eV": -3.56, "lower_mark_eV": -5.5, "upper_mark_eV": -1.6}, "Bi 6s": {"electrons_per_atom": 1.7, "centre_eV": -11.41, "lower_mark_eV": -12.5, "upper_mark_eV": -4.1}, "Bi 6p": {"electrons_per_atom": 3.3, "centre_eV": -3.81, "lower_mark_eV": -6.2, "upper_mark_eV": -0.3}}, "states_at_the_fermi_level_per_eV_per_atom": 0.57, "mean_states_per_eV_per_atom_in_ranges_from_the_fermi_level": {"−1.5 to 0 eV": 0.58, "−0.3 to 0 eV": 0.57, "0 to 0.3 eV": 0.66, "0 to 1.5 eV": 0.91}, "shares_at_the_fermi_level_percent": {"Pd 4d": 38, "Nb 4d": 36, "Bi 6p": 15, "Bi 6s": 1, "the rest": 10}, "states_at_the_fermi_level_per_eV_per_atom_of_its_element": {"Nb 4d": 1.24, "Pd 4d": 0.29, "Bi 6s": 0.052, "Bi 6p": 1.06}}, "structure": {"cell": {"a": 3.976, "c": 12.19}, "sites": [["Nb", "2g", 0, 0, 0.334], ["Pd", "1c", 0.5, 0.5, 0], ["Pd", "2e", 0, 0.5, 0.5], ["Pd", "2h", 0.5, 0.5, 0.3437], ["Pd", "4i", 0, 0.5, 0.1864], ["Bi", "1a", 0, 0, 0]], "relaxed_in": "r²SCAN", "starting_structure": "a calculated one from the Alexandria database"}, "ground_state": {"method": "r²SCAN", "program": "our DFT code", "energy_above_hull_meV_per_atom": 54, "magnetic_order": "none"}, "notes_on_the_results": {"notes": ["Within 1.5 eV of the Fermi level the density of states, per eV and atom and averaged over about 0.1 eV, is highest (1.59) at +0.60 eV. It stays above half of that from +0.23 to +0.93 eV. Within 1.5 eV of the Fermi level it is lowest (0.11) at −0.60 eV."]}, "run_times": {"this_property": ["Our DFT code, r²SCAN single point with density of states (12 atoms, 243 k-points, 1,734-point k-mesh for the density of states): 60 s on 16 vCPUs (Intel Xeon)."]}}